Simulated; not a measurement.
{"formula": "C4H10N2O2", "space_group": "Pnma", "property": "effective masses", "method": {"name": "r²SCAN+rVV10 without spin–orbit coupling or phonons, as the bare bands' conductivity masses, averaged over each edge's carriers at 300 K", "program": "The DFT code and BoltzTraP2 26.3.1"}, "notes": ["A carrier's mass is the harmonic mean over directions.", "The distance to the next band is the least at one k-point, among the states within 0.1 eV of the edge.", "Values are capped at 50 mₑ. A heavier mass is only rough, and the interpolation's noise can make it far too light.", "The remaining notes are on the crystal's structure and ground state.", "In a crystal of molecules, the gap in r²SCAN+rVV10 was typically 35 to 45% narrower than by G₀W₀ in our tests."], "caution": "Some of these results are doubtful; see the notes after them.", "structure": {"cell": {"a": 9.115, "b": 9.252, "c": 7.848}, "sites": [["C", "4c", 0.0529, 0.25, 0.1078], ["C", "4c", 0.1367, 0.25, 0.274], ["C", "4c", 0.3165, 0.25, 0.745], ["C", "4c", 0.3924, 0.25, 0.9131], ["H", "4c", 0.4357, 0.25, 0.362], ["H", "4c", 0.5106, 0.25, 0.8906], ["H", "8d", 0.0753, 0.1531, 0.033], ["H", "8d", 0.1335, 0.6532, 0.4861], ["H", "8d", 0.1895, 0.5302, 0.2315], ["H", "8d", 0.2582, 0.6257, 0.0498], ["O", "8d", 0.1677, 0.1299, 0.3413], ["N", "8d", 0.2143, 0.6261, 0.1711]], "relaxed_in": "r²SCAN+rVV10", "starting_structure": "a measured one from the Crystallography Open Database"}, "values": {"electron_mass_mₑ": 2.6, "electron_masses_by_direction_mₑ": {"along a": 1.9, "along b": 3.0, "along c": 3.2}, "electron_density_of_states_mass_mₑ": 2.4, "effective_density_of_conduction_states_at_300_K_per_cm3": 9e+19, "conduction_bottom_at": "Γ", "distance_to_the_next_conduction_band_eV": 0.02, "hole_mass_mₑ": 4.2, "hole_masses_by_direction_mₑ": {"along b": 2.1, "along c": 4.2, "along a": "over 50"}, "hole_density_of_states_mass_mₑ": 6.0, "effective_density_of_valence_states_at_300_K_per_cm3": 3.7e+20, "valence_top_at": "Γ", "distance_to_the_next_valence_band_eV": 0.0}, "ground_state": {"method": "r²SCAN+rVV10", "program": "dft", "energy_above_hull_meV_per_atom": 68, "magnetic_order": "none"}, "notes_on_the_results": {"notes": ["Holes, whose edge lies at Γ: 2.14 mₑ along b, 4.15 along c and 89 along a, with a harmonic mean of 4.17. Their density-of-states mass, with all bands and valleys, is 6.01 mₑ. At the edge's own wavevector, the next band lies 0.03 eV lower. Among the states within 0.1 eV of the edge, that vertical distance falls to zero.", "The remaining notes are on the crystal's structure and ground state.", "Its volume ends 8% smaller and its cell's a ends 9% shorter than in the measured structure from which it began. The calculation leaves out thermal and zero-point expansion.", "Another structure of this formula, a measured one (COD 9007523) in space group R3c, made of separate C₂H₅ON molecules, lies 7 meV per atom below the crystal."], "on_the_method": {"known_error": "We have no test on crystals of molecules or on bands as narrow as its holes', whose masses depend strongly on the functional, and whose real carriers often hop as small polarons."}}, "run_times": {"this_property": ["r²SCAN+rVV10 single point with band energies, 6 runs (72 atoms, 3×3×3 k-mesh): from 13 s (bands at 1 k-point) to 88 s (bands at 320 k-points) on 16 vCPUs (Intel Xeon), summing to 4.3 min.", "BoltzTraP2, band interpolation and Boltzmann transport (72 atoms, 12 bands, 243 irreducible k-points): 4 s on 4 vCPUs (AMD EPYC).", "Together these used 69 vCPU-minutes."]}}